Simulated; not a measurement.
{"formula": "C24H38Cu4I6N4O4", "space_group": "P-1", "property": "spin–orbit splittings at the band edges", "method": {"name": "r²SCAN with spin–orbit coupling", "program": "dft", "known_error": "In our tests on 11 semiconductors with no atom heavier than tellurium, r²SCAN's split-off energies were typically 5% under the measured ones (in Carrier and Wei, arXiv:cond-mat/0403409), while its gaps are usually too narrow, and its spin splittings have had only one test against measurement (Sakano et al., arXiv:1205.3005)."}, "notes": ["The bands, and so the gap, were made self-consistent with spin–orbit coupling, with no atom moved.", "The crystal has an inversion, which with time reversal keeps every level twofold, so no band's spins are split.", "Coordinates of k are in the reciprocal axes of the conventional cell.", "The remaining notes are on the crystal's structure and ground state.", "r²SCAN binds monovalent Cu in halides too weakly against divalent Cu and the metal, by 0.3 to 0.5 eV for each Cu atom in our tests against measurement. So it makes the real CuCl, CuBr and CuI unstable, and halides with less Cu too stable.", "r²SCAN+rVV10 puts Cu's and Ag's filled d levels too high, so such a compound's gap is typically 0.6 to 1.1 eV too narrow, and can close."], "values": {"r²SCAN_gap_without_the_coupling_eV": 1.6, "r²SCAN_gap_with_the_coupling_eV": 1.55, "valence_top_at": "zone-boundary point k = (0, 0, 0.5)", "conduction_bottom_at": "zone-boundary point k = (0, 0, 0.5)", "valence_spin_splitting_meV": 0, "valence_spin_splitting_coefficient_α_eV_Å": 0, "conduction_spin_splitting_meV": 0, "conduction_spin_splitting_coefficient_α_eV_Å": 0}, "structure": {"cell": {"a": 8.395, "b": 8.788, "c": 12.828, "alpha": 106.84, "beta": 91.91, "gamma": 96.63}, "sites": [["N", "2i", 0.053, 0.1937, 0.2414], ["N", "2i", 0.4223, 0.8301, 0.242], ["H", "2i", -0.0083, 1.0091, 0.703], ["H", "2i", 0.0183, 0.7787, 0.1313], ["H", "2i", 0.0179, 0.5454, 0.189], ["H", "2i", 0.0365, 0.4249, 0.3476], ["H", "2i", 0.047, 0.1478, 0.1575], ["H", "2i", 0.0946, 0.848, 0.6373], ["H", "2i", 0.1299, 0.6594, 0.7495], ["H", "2i", 0.1305, 0.4797, 0.9903], ["H", "2i", 0.1771, 0.2766, 0.8303], ["H", "2i", 0.2051, 0.4752, 0.2035], ["H", "2i", 0.2234, 0.2265, 0.3719], ["H", "2i", 0.266, 0.8983, 0.8152], ["H", "2i", 0.2628, 0.0796, 0.0665], ["H", "2i", 0.2753, 0.3697, 0.0284], ["H", "2i", 0.2848, 0.0604, 0.7583], ["H", "2i", 0.2921, 0.3063, 0.2668], ["H", "2i", 0.3493, 0.9956, 0.377], ["H", "2i", 0.382, 0.83, 0.9805], ["H", "2i", 0.482, 0.6765, 0.0977], ["Cu", "2i", 0.4066, 0.4687, 0.5729], ["Cu", "2i", 0.4763, 0.2875, 0.6715], ["C", "2i", 0.0007, 0.3568, 0.2629], ["C", "2i", 0.0589, 0.9166, 0.7163], ["C", "2i", 0.0756, 0.4379, 0.1839], ["C", "2i", 0.111, 0.2363, 0.892], ["C", "2i", 0.149, 0.3627, 0.0002], ["C", "2i", 0.2025, 0.9902, 0.7965], ["C", "2i", 0.224, 0.2038, 0.2839], ["C", "2i", 0.2942, 0.055, 0.2291], ["C", "2i", 0.3054, 0.0095, 0.1164], ["C", "2i", 0.3542, 0.9625, 0.2888], ["C", "2i", 0.372, 0.8714, 0.0679], ["C", "2i", 0.4286, 0.7852, 0.1328], ["O", "2i", 0.0468, 0.3247, 0.0782], ["O", "2i", 0.158, 0.0875, 0.898], ["I", "2i", 0.1831, 0.2172, 0.5762], ["I", "2i", 0.3266, 0.6763, 0.4859], ["I", "2i", 0.4335, 0.5751, 0.8034]], "relaxed_in": "r²SCAN+rVV10", "starting_structure": "a measured one from the Crystallography Open Database"}, "ground_state": {"method": "r²SCAN+rVV10", "program": "dft", "energy_above_hull_meV_per_atom": 188, "magnetic_order": "none"}, "notes_on_the_results": {"notes": ["Without the coupling, neither edge is a threefold level that lies clear of the other bands, so no split-off energy is given."]}, "run_times": {"this_property": ["r²SCAN single point, 2 runs (80 atoms): 13 s (12 k-points) and 37 s (60 k-points) on 16 vCPUs (AMD EPYC).", "r²SCAN single point with band energies, 2 runs (80 atoms, 12 k-points): 49 s (bands at 63 k-points) and 58 s (bands at 84 k-points) on 16 vCPUs (AMD EPYC).", "r²SCAN+SOC single point with band energies (80 atoms, 12 k-points, with a search for the band edges over many further k-points): 55 s on 16 vCPUs (AMD EPYC).", "Together these used 57 vCPU-minutes."]}}